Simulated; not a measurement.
{"material": "amorphous B₅₂Si₃₅Ca₁₃ oxide", "nominal_atomic_percent": {"B": 19.92, "Ca": 4.98, "O": 61.69, "Si": 13.41}, "how_its_cells_were_made": "The learned potential PET-MAD-S 1.6 cooled 6 melts of about 100 atoms (starting temperature 3800 to 4500 K) at 100 to 120 K/ps, with its pressure corrected to DFT's, to 45% of their starting temperature, and then to 300 K in a few ps. VASP, in r²SCAN+rVV10 without spin, then relaxed each glass's atoms and volume at 0 K. Springs kept the hot anions from pairing. So fast a quench leaves more disorder than a real glass has, and the composition may really crystallise or unmix.", "caution": "Some of these results are doubtful; see the notes after them.", "cell": "Number 2 of 6. One cell's values scatter about the glass's.", "atoms_in_the_cell": {"B": 20, "Ca": 5, "O": 63, "Si": 14}, "structure": {"method": "A learned potential's quench, last relaxed in r²SCAN+rVV10 by our DFT code.", "cubic_cell_side_angstrom": 10.952, "positions_angstrom": {"B": [[8.28, 4.7, 1.15], [9.91, 1.88, 6.32], [9.63, 4.25, 6.96], [0.5, 8.02, 0.37], [3.94, 1.14, 9.3], [9.55, 8.77, 7.71], [3.9, 4.8, 2.59], [8.85, 9.44, 3.37], [1.54, 0.48, 3.4], [7.02, 6.72, 10.92], [9.83, 6.72, 6.38], [2.74, 1.41, 0.52], [7.83, 1.8, 2.91], [5.32, 9.86, 9.11], [10.18, 0.38, 4.19], [6.02, 3.89, 1.23], [0.25, 8.62, 6.0], [7.62, 3.41, 8.15], [0.46, 4.12, 8.88], [9.23, 1.56, 8.66]], "Ca": [[9.44, 6.16, 9.43], [2.84, 9.3, 10.87], [10.63, 0.21, 0.59], [7.4, 1.17, 10.75], [3.76, 4.03, 10.59]], "O": [[2.01, 1.74, 3.62], [9.0, 10.64, 4.02], [1.7, 7.46, 0.94], [1.24, 4.8, 0.99], [0.38, 6.41, 2.93], [6.13, 0.0, 5.32], [7.58, 8.94, 3.2], [8.89, 9.46, 8.66], [1.82, 4.43, 9.11], [6.55, 10.1, 9.83], [5.04, 6.52, 7.78], [3.61, 8.2, 4.06], [4.69, 1.41, 3.53], [0.49, 2.3, 0.88], [9.41, 3.11, 6.11], [5.98, 6.88, 3.56], [3.31, 2.33, 1.41], [9.61, 5.44, 6.15], [8.59, 10.0, 0.32], [9.57, 4.26, 1.36], [5.82, 6.17, 10.29], [7.7, 7.64, 9.99], [10.95, 4.17, 7.63], [10.58, 4.06, 9.98], [0.6, 9.19, 10.73], [5.54, 10.0, 7.72], [0.19, 0.25, 3.21], [3.33, 6.34, 9.76], [3.7, 10.15, 5.81], [9.97, 8.73, 3.02], [10.39, 1.16, 5.25], [4.9, 4.66, 1.66], [5.86, 3.03, 0.23], [4.34, 6.05, 5.34], [7.91, 2.1, 8.44], [3.07, 1.83, 10.13], [10.7, 7.42, 5.57], [9.5, 1.27, 9.91], [10.56, 9.35, 6.97], [2.48, 6.32, 7.28], [3.07, 5.88, 2.48], [4.46, 1.8, 8.23], [0.65, 6.82, 9.21], [10.03, 1.33, 7.57], [7.18, 2.02, 4.0], [1.39, 9.08, 5.46], [3.63, 3.82, 3.5], [8.58, 6.57, 2.76], [3.93, 4.16, 7.17], [7.23, 4.15, 1.86], [9.23, 7.43, 7.45], [8.41, 1.5, 1.86], [8.01, 5.61, 0.17], [6.28, 3.73, 8.03], [5.41, 2.48, 5.85], [10.26, 7.36, 0.78], [4.27, 10.82, 9.63], [5.67, 8.39, 5.66], [8.55, 4.39, 8.02], [6.66, 7.43, 1.16], [2.24, 0.24, 0.83], [2.39, 10.37, 3.47], [4.7, 8.55, 9.52]], "Si": [[5.04, 3.01, 7.32], [10.02, 7.22, 2.41], [4.82, 6.96, 9.32], [5.27, 9.87, 6.18], [1.96, 6.07, 8.82], [5.81, 1.44, 4.71], [10.94, 3.75, 0.63], [7.97, 9.26, 10.03], [3.41, 2.29, 3.04], [4.91, 7.39, 4.64], [3.94, 5.75, 6.86], [2.76, 9.42, 4.71], [1.59, 6.11, 1.88], [7.19, 7.45, 2.65]]}}, "density": {"method": "The volume that VASP's r²SCAN+rVV10 gave after the learned potential's quench.", "known_error": "It was 4% from the measured density (root mean square) in 45 oxide glasses and dense films.", "g_per_cm3": 2.3}, "thermal_conductivity": {"method": "Calculated by the harmonic theory of Allen and Feldman, in r²SCAN+rVV10 without spin, by our plane-wave PAW DFT code. That relaxed the cell's atoms again at its volume, to 0.003 eV/Å, and found its force constants by perturbation theory, at 500 eV and Γ. They were interpolated to 4×4×4 wavevectors, with the long-ranged forces of the Born charges. A mode's diffusivity sums its couplings to the others by the heat flux, and we gave that sum's delta function a Gaussian's standard deviation of 1.7 meV, which is four spacings of the lower half of the modes. The modes have Bose–Einstein statistics, and the structure is frozen at every temperature. Anharmonicity, the long free paths of sound waves, any electrons' heat and a film's interfaces are left out.", "known_error": "It usually reads low, and it failed its check on films. For about 55 bulk oxide glasses at room temperature, it gave a median 0.8 of the measured value, and 0.65 to 1.1 for eight in ten. About a quarter of those were measured as diffusivities, which we multiplied by our own heat capacities. For 19 oxide and nitride films the median was 0.8 too, but that range was 0.5 to 1.6, and it predicted the changes between one laboratory's films no better than assuming none. In–Zn and In–Ga–Zn oxides read 0.45 to 0.75, and no oxide of Hf or Zr could be checked. Other temperatures are nearly unchecked, and the cold values can be much lower still, as Si₃N₄'s was at 100 K.", "at_300_k_w_per_m_k": 0.727, "along_x_y_and_z_at_300_k_w_per_m_k": [0.818, 0.742, 0.622], "by_temperature_w_per_m_k": {"100 K": 0.382, "150 K": 0.514, "200 K": 0.606, "250 K": 0.674, "300 K": 0.727, "400 K": 0.803, "500 K": 0.854, "600 K": 0.889}}, "dielectric_response": {"method": "Perturbation theory in r²SCAN+rVV10 by our DFT code, on a shifted 2×2×2 mesh, with the ions' part from the harmonic modes at Γ. One soft mode can dominate that part in a cell.", "known_error": "These weren't themselves checked against measurements. In 356 oxide cells both constants were a median 2% above those of a method in VASP, whose static constant erred by about 25% against measured oxides. That one was 1.6 to 1.8 times too high for five of nine films with much La or Zr, and only 0.4 to 0.6 of the four highest measured constants, those of Nb₂O₅, SrTa₂O₆, LaLuO₃ and a bismuth borate.", "electronic_dielectric_constant": 2.33, "static_dielectric_constant": 4.93, "mean_born_charges_e": {"B": 2.26, "Ca": 2.33, "O": -1.61, "Si": 3.19}}, "notes_on_the_results": {"caution": ["In this cell, as last relaxed in r²SCAN+rVV10 by our DFT code, boron has only two neighbours within 2 Å at 1 of 20 sites. The learned potential's fast quench often leaves such atoms, which a real glass needn't have. In r²SCAN+rVV10, cells with them typically have a harmonic mode at 1,800 to 2,100 cm⁻¹, which cells without them lack."]}, "run_times": ["r²SCAN+rVV10 relaxation, perturbation theory with a field and Allen–Feldman sums in our DFT code (102 atoms): 396 s on 16 vCPUs (AMD EPYC)."]}